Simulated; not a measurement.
{"formula": "IrIn8Bi2", "space_group": "P-1", "property": "Bader charges", "method": {"name": "r²SCAN, with Bader's analysis of the density", "program": "our DFT code", "known_error": "In our tests on over 100 crystals, our DFT code's and VASP's mean charges of an element differed by 0.01 e in the median, and by about 0.3 e at most, in perchlorates, where our DFT code's match a calculation with all the electrons."}, "notes": ["Sites are numbered by element in the order of the structure's list, and are given only where an element's atoms differ by 0.05 e or more.", "A Bader charge is not an oxidation state: in a salt it's usually smaller, and in an alloy it also counts how the atoms share the space.", "Our own script averages the atoms' charges, and gives any maximum of the density on a bond between two like atoms of a non-metal or metalloid to those atoms.", "Electrons between the atoms, as in an electride, count as an atom's unless the density has a maximum there.", "The values leave out spin–orbit coupling."], "values": {"mean_charges_e": {"Ir": -1.27, "In": 0.23, "Bi": -0.28}, "charges_of_unlike_sites_e": {"In1": 0.22, "In2": 0.21, "In3": 0.27, "In4": 0.22}, "mean_basin_volumes_Å3": {"Ir": 24.8, "In": 25.2, "Bi": 36.8}}, "structure": {"cell": {"a": 6.098, "b": 7.271, "c": 7.55, "alpha": 77.49, "beta": 66.84, "gamma": 88.45}, "sites": [["Ir", "1a", 0, 0, 0], ["In", "2i", 0.0567, 0.8625, 0.356], ["In", "2i", 0.183, 0.6546, 0.9889], ["In", "2i", 0.2958, 0.2398, 0.0509], ["In", "2i", 0.4366, 0.0502, 0.6888], ["Bi", "2i", 0.346, 0.4604, 0.3503]], "relaxed_in": "r²SCAN", "starting_structure": "a calculated one from the Alexandria database"}, "ground_state": {"method": "r²SCAN", "program": "our DFT code", "energy_above_hull_meV_per_atom": 70, "magnetic_order": "none"}, "run_times": {"this_property": ["Our DFT code, r²SCAN single point with Bader charges (11 atoms, 336 k-points): 30 s on 16 vCPUs (AMD EPYC)."]}}